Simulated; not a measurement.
{"formula": "CuCr2S4", "space_group": "Pnma", "property": "electric field gradients and quadrupole couplings", "method": {"name": "r²SCAN", "program": "dft", "known_error": "In our tests on 74 crystals, none a known magnet or with a U, 83 quadrupole couplings lay typically 10% from the measured ones, but small ones can be far off, and in four salts with nearly degenerate d orbitals Fe's Mössbauer splittings were mostly 1.6 to 3 times too large."}, "notes": ["The gradients are for atoms at rest. Vzz is the tensor's principal value of largest size. A coupling is the size of eQVzz/h, for the isotope's tabulated quadrupole moment Q (Stone, IAEA, INDC(NDS)-0833, 2021). A site's number counts its element's sites in the structure's order.", "The gradients are those of the magnetic state, whose order, uneven filling of the orbitals or slight distortion can give a site a gradient or an asymmetry that the structure's symmetry forbids. Where it makes a site's atoms differ, the largest is given. An NQR line leaves out the hyperfine field of that order, which would split it.", "The remaining notes are on the crystal's structure and ground state.", "Without a U, r²SCAN can turn an insulating sulfide or selenide with moments into a metal, as r²SCAN did GaV₄S₈ in our tests, though most such metals had no gap in HSE06 either.", "r²SCAN can give a metal moments that are too large, or that the real one lacks, and can choose the wrong order."], "caution": "Some of these results are doubtful; see the notes after them.", "values": {"sites": {"Cu": {"Vzz_1e21_V_per_m2": 3.56, "asymmetry": 0.96, "Vzz_axis": "at 87° to its shortest bond (to S)", "isotope": "63Cu", "quadrupole_coupling_size_MHz": 18.9, "highest_NQR_line_MHz": 10.8}, "Cr1": {"Vzz_1e21_V_per_m2": -3.11, "asymmetry": 0.2, "isotope": "53Cr", "quadrupole_coupling_size_MHz": 11.3, "highest_NQR_line_MHz": 5.68}, "Cr2": {"Vzz_1e21_V_per_m2": -1.51, "asymmetry": 0.12, "isotope": "53Cr", "quadrupole_coupling_size_MHz": 5.46, "highest_NQR_line_MHz": 2.74}, "S1": {"Vzz_1e21_V_per_m2": 2.37, "asymmetry": 0.15, "isotope": "33S", "quadrupole_coupling_size_MHz": 3.98, "highest_NQR_line_MHz": 2.0}, "S2": {"Vzz_1e21_V_per_m2": 1.87, "asymmetry": 0.63, "isotope": "33S", "quadrupole_coupling_size_MHz": 3.13, "highest_NQR_line_MHz": 1.67}, "S3": {"Vzz_1e21_V_per_m2": 3.45, "asymmetry": 0.91, "isotope": "33S", "quadrupole_coupling_size_MHz": 5.79, "highest_NQR_line_MHz": 3.27}}}, "structure": {"cell": {"a": 12.001, "b": 6.916, "c": 5.718}, "sites": [["Cu", "4c", 0.0909, 0.25, 0.4144], ["Cr", "4a", 0, 0, 0], ["Cr", "4c", 0.2617, 0.25, 0.0028], ["S", "4c", 0.0888, 0.25, 0.7957], ["S", "4c", 0.421, 0.25, 0.2538], ["S", "8d", 0.1697, 0.5027, 0.231]], "relaxed_in": "r²SCAN", "starting_structure": "a calculated one from the Alexandria database"}, "ground_state": {"method": "r²SCAN", "program": "dft", "energy_above_hull_meV_per_atom": 103, "magnetic_order": "ferromagnetic"}, "notes_on_the_results": {"notes": ["By Löwdin's projections, Cu's d orbitals hold 9.61 electrons, and dxy + dx²−y² − (dxz + dyz)/2 − dz² is +0.04, with z along the axis of Vzz. These counts move charge from anions to cations, so they compare only between sites with like neighbours, and to about 0.03 electron. A positive imbalance makes Vzz more positive, but uneven p orbitals, which aren't counted, often outweigh it.", "At Cr1, Cr2, S1, S2 and S3, a coarser mesh of k-points may change the gradient by up to a quarter, or by 0.04 × 10²¹ V/m² where it is small.", "Where the asymmetry is near 1, Vzz's sign and axis say little.", "The remaining notes are on the crystal's structure and ground state.", "The crystal lies 103 meV per atom above another structure of this formula, a measured one (COD 9012141) in space group Fd-3m."]}, "run_times": {"this_property": ["r²SCAN single point with electric field gradients, 2 runs (28 atoms, spin-polarised): 34 s (108 k-points) and 60 s (240 k-points) on 16 vCPUs (AMD EPYC).", "r²SCAN single point (28 atoms, 180 k-points, spin-polarised): 57 s on 16 vCPUs (AMD EPYC).", "Together these used 40 vCPU-minutes."]}}